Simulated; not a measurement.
{"title": "C₂H₅* → H* + C₂H₄(g), at two bonded surface atoms (Ga–C₂H₅ and N–H) on GaN(10-10)", "sort": "β-hydride elimination", "process": "epitaxy on GaN from the vapour, or its doping, pretreatment or contamination", "equation": "C₂H₅* → H* + C₂H₄(g)", "surface": "GaN(10-10): the unreconstructed m-plane. It is clean but for the reacting site. The site is two bonded surface atoms (Ga and N), of which the first bears C₂H₅ and the second H. In the equation, * marks a group on the surface.", "series": [{"series": "β-hydride elimination, as the crystal changes (reaction: C₂H₅* → H* + C₂H₄(g); face: (10-10); cover of the other sites: none; site: two bonded surface atoms; other atom's group: H)", "what_changes": "the crystal", "here": "GaN, at two bonded surface atoms (Ga–C₂H₅ and N–H)"}], "method": {"slab": "The slab has 6 atomic layers, and was built at the bulk's r²SCAN+rVV10 lattice constants. Its lowest two layers are held, as is the underside's ending of H. The top's reconstruction and cover were chosen, and weren't tested against others. For this record DFT relaxed all but the 48 held atoms of the slab's 120 (Ga₄₈C₂H₂₂N₄₈), in a periodic cell of 12.71 by 10.35 Å at 90° (1.32 nm²) that is 25 Å high.", "dft": "Plane-wave PAW DFT in our DFT code, with a cutoff of 510 eV (around which the plane waves fade out), a 2×2 mesh of k-points shifted from Γ by 0.5 and 0.5 of a step, Gaussian smearing of 0.02 eV and a dipole correction. Each gas is one molecule in a box, at the same cutoff. Structures were converged on r²SCAN+rVV10's own forces, to 0.03 eV/Å unless a doubt says otherwise, by our optimiser, in which a learned potential only chooses the next point. Each energy is then a single point with a search for lower electronic states, magnetic ones included. The values in HSE06-D3(BJ), rev-vdW-DF2, RPBE and ωB97M-V are such single points on r²SCAN+rVV10's structures, and not those methods' own minima or saddles. RPBE has no dispersion term, so can put a state that dispersion binds, as it does a large adsorbed molecule, far too high.", "search": "Paths were searched with the potential PET-MAD (PET-MAD-S 1.6, learned from r²SCAN without spin), with D3(BJ) added. From 4 choices of reacting atoms it relaxed 95 poses with the bonds half made, tried to climb from 5 of them to saddles, and drove the bonds from 10 other starts, and found 10 paths, repeats included. The choices were of these sorts: the group's β H atom goes to the Ga atom that bore the alkyl; the group's β H atom goes to a surface N atom that is three or more bonds from its site; the group's β H atom goes to a surface Ga atom that is two bonds from its site. 3 of the lowest paths were then tried in DFT. The record gives one that runs downhill from the gas if there is one, and otherwise the lowest, preferring those without side reactions. Each saddle has a negative curvature in DFT, and was followed down on both sides. A lower path, or another reaction altogether, may exist.", "zero_point_terms": "They are harmonic, from the vibrations of 15 atoms at and around the reacting bonds, with all the others held. Each is for r²SCAN+rVV10's own states, and needn't suit a method whose value is between others.", "warnings": "The optimiser's points go through the program's interface for dynamics, which can warn of a trajectory's energy whenever the search jumps to an unrelated structure. A real change of electronic state at a given structure shows against its single point, and is then listed as a doubt."}, "known_errors": ["Too few measurements were found to check this sort of step. Against 2 barriers to ethylene's leaving from ethyl groups on Si(001), with and without Ge, with zero-point terms added and the lowest of our mechanisms for each, r²SCAN+rVV10 was off by 0.06 eV on average (3% of their mean size), and too high in 1. On the same structures the error was 0.17 eV (9%) in HSE06-D3(BJ), 0.16 eV (8%) in rev-vdW-DF2, 0.59 eV (31%) in RPBE. Both references rest on desorption peaks with an assumed prefactor, and are uncertain by about 15%.", "In 94 random steps of this kind, a second search with two to four times the tries found a path more than 0.1 eV lower, or one with no barrier, in 6, where barriers averaged 1.0 eV. Six slower ones hadn't ended, and neither search can find a mechanism that wasn't among its routes.", "On our structures, mostly of non-metals, VASP's single points repeated 133 of r²SCAN+rVV10's barriers to 0.008 eV on average (1% of their mean size), and 159 reaction energies to 0.012 eV (1%). A finer k-mesh moved such values by under 0.01 eV on average (under 1%), and by 0.17 eV at most.", "Energies are electronic ones, extrapolated to no smearing, with no zero-point, thermal or entropy terms and no spin–orbit coupling. They hold for this slab and coverage, and the slab's size wasn't varied for this case."], "doubts": ["Some of these results are doubtful; see the notes after them."], "reacting_bonds": {"site_and_mechanism": "the group's β H atom goes to a surface Ga atom that is two bonds from its site", "bonds_to_form": ["H117–Ga3"], "bonds_to_break": ["C115–H117"], "bonds_free_to_break_or_stay": ["Ga2–C115", "Ga2–C114"]}, "outcome": "One saddle was found on the path. The path's largest rise is from the surface before the step to the products apart.", "values": [{"quantity": "barrier", "definition": "The energy of the saddle less that of the surface before the step.", "eV": {"r²SCAN+rVV10": 1.49, "HSE06-D3(BJ)": 1.65, "rev-vdW-DF2": 1.42, "RPBE": 1.54, "ωB97M-V": 1.64}, "agreement": "The slab's 4 methods with dispersion span 0.23 eV, or 15% of r²SCAN+rVV10's value.", "zero_point_term_to_add_eV": {"r²SCAN+rVV10": -0.15}}, {"quantity": "reverse barrier", "definition": "The energy of the saddle less that of the path's end.", "eV": {"r²SCAN+rVV10": 0.16, "HSE06-D3(BJ)": 0.2, "rev-vdW-DF2": 0.12, "RPBE": 0.12, "ωB97M-V": 0.36}, "agreement": "The slab's 4 methods with dispersion span 0.24 eV, or 150% of r²SCAN+rVV10's value.", "zero_point_term_to_add_eV": {"r²SCAN+rVV10": -0.03}}, {"quantity": "largest rise", "definition": "Each method's own largest rise from one state to a later one, between the reactants and the products, among the states that it calculated. In r²SCAN+rVV10 it's from the surface before the step to the products apart.", "eV": {"r²SCAN+rVV10": 2.28, "HSE06-D3(BJ)": 2.39, "rev-vdW-DF2": 2.07, "RPBE": 1.6, "ωB97M-V": 2.25}, "agreement": "The slab's 4 methods with dispersion span 0.32 eV, or 14% of r²SCAN+rVV10's value.", "zero_point_term_to_add_eV": {"r²SCAN+rVV10": -0.2}}, {"quantity": "reaction energy", "definition": "The energy of the products apart less that of the surface before the step. It's negative where the step releases energy. The surface after was relaxed from this path's end, and may not be in its lowest form.", "eV": {"r²SCAN+rVV10": 2.28, "HSE06-D3(BJ)": 2.39, "rev-vdW-DF2": 2.07, "RPBE": 1.6, "ωB97M-V": 2.25}, "agreement": "The slab's 4 methods with dispersion agree on the sign, and span 0.32 eV, or 14% of r²SCAN+rVV10's value. RPBE, without dispersion, has the same sign as r²SCAN+rVV10.", "zero_point_term_to_add_eV": {"r²SCAN+rVV10": -0.2}}, {"quantity": "reaction energy to the lowest product found", "definition": "The same equation's energy, to the lowest product of a separate search over sites and conformers, which a learned potential proposed and DFT relaxed. No path to that product was calculated. This case's series take this value. Its route or site, before it relaxed: the group's β H atom goes to the Ga atom that bore the alkyl. In it Ga2 is bonded to H117, N22, N23 and N6; H117 is bonded to Ga2.", "eV": {"r²SCAN+rVV10": 1.63, "HSE06-D3(BJ)": 1.72, "rev-vdW-DF2": 1.45, "RPBE": 0.99, "ωB97M-V": 1.58}, "agreement": "The slab's 4 methods with dispersion agree on the sign, and span 0.27 eV, or 17% of r²SCAN+rVV10's value. RPBE, without dispersion, has the same sign as r²SCAN+rVV10."}, {"quantity": "reaction energy before anything leaves", "definition": "The energy of the path's end less that of the surface before the step.", "eV": {"r²SCAN+rVV10": 1.33, "HSE06-D3(BJ)": 1.45, "rev-vdW-DF2": 1.3, "RPBE": 1.43, "ωB97M-V": 1.28}, "agreement": "The slab's 4 methods with dispersion agree on the sign, and span 0.17 eV, or 13% of r²SCAN+rVV10's value. RPBE, without dispersion, has the same sign as r²SCAN+rVV10.", "zero_point_term_to_add_eV": {"r²SCAN+rVV10": -0.12}}, {"quantity": "desorption energy of what leaves", "definition": "The energy of the products apart less that of the path's end. It includes the surface's relaxation afterwards, and no barrier to it was searched for.", "eV": {"r²SCAN+rVV10": 0.94, "HSE06-D3(BJ)": 0.95, "rev-vdW-DF2": 0.78, "RPBE": 0.17, "ωB97M-V": 0.97}, "agreement": "The slab's 4 methods with dispersion agree on the sign, and span 0.19 eV, or 20% of r²SCAN+rVV10's value. RPBE, without dispersion, has the same sign as r²SCAN+rVV10.", "zero_point_term_to_add_eV": {"r²SCAN+rVV10": -0.08}}], "rate_constants": {"about": "log₁₀ of rates in s⁻¹ over one saddle at one site, by harmonic transition-state theory. Each takes its method's energies, and r²SCAN+rVV10's quantum vibrations of the atoms that the zero-point terms cover, with those under 50 cm⁻¹ raised to that. The spread is that of the methods with dispersion. It isn't the whole error, since tunnelling, other paths, anharmonic motion and the other atoms' entropy are left out. None is given where a barrier is too low for the theory, or from a molecule that the method binds by under 3kT. They haven't been checked against measurements, and aren't rates of growth or etching.", "tables": [{"of": "From the surface before the step over the saddle. The products lie above this saddle, so the whole step can be far slower.", "rates": [{"celsius": 700, "log10_per_second": {"r²SCAN+rVV10": 5.9, "HSE06-D3(BJ)": 5.1, "rev-vdW-DF2": 6.3, "RPBE": 5.6, "ωB97M-V": 5.1}, "spread_in_decades": 1.2}, {"celsius": 900, "log10_per_second": {"r²SCAN+rVV10": 7.2, "HSE06-D3(BJ)": 6.5, "rev-vdW-DF2": 7.5, "RPBE": 6.9, "ωB97M-V": 6.5}, "spread_in_decades": 1.0}, {"celsius": 1100, "log10_per_second": {"r²SCAN+rVV10": 8.0, "HSE06-D3(BJ)": 7.5, "rev-vdW-DF2": 8.3, "RPBE": 7.9, "ωB97M-V": 7.5}, "spread_in_decades": 0.8}]}, {"of": "Backwards from the path's end over the saddle. The molecule can desorb instead, so this doesn't rank gases by how readily they react.", "rates": [{"celsius": 700, "log10_per_second": {"r²SCAN+rVV10": 11.6, "HSE06-D3(BJ)": 11.4, "rev-vdW-DF2": 11.8, "RPBE": null, "ωB97M-V": 10.6}, "spread_in_decades": 1.2}, {"celsius": 900, "log10_per_second": {"r²SCAN+rVV10": 11.8, "HSE06-D3(BJ)": 11.6, "rev-vdW-DF2": 11.9, "RPBE": null, "ωB97M-V": 10.9}, "spread_in_decades": 1.0}, {"celsius": 1100, "log10_per_second": {"r²SCAN+rVV10": 11.8, "HSE06-D3(BJ)": 11.7, "rev-vdW-DF2": 12.0, "RPBE": null, "ωB97M-V": 11.1}, "spread_in_decades": 0.9}]}]}, "states": {"about": "All of these are r²SCAN+rVV10's, unless a key names another method. An atom's number is its place in the cell, and a bonded neighbour is any atom within about 1.3 times the sum of the covalent radii, which at a saddle can be a mere contact. Energies count from the surface before the step, with any arriving gas far away. An imaginary wavenumber is from DFT's curvature along a direction that the optimiser's model gave, so its size is a lower limit. Stiff vibrations are the harmonic ones above 1300 cm⁻¹, of the atoms around the reacting bonds alone. A slab's gap and edges are those of the whole thin slab at its k-points, surface states and underside included, so they aren't the material's own. Those points omit Γ, so they can overstate even the slab's gap, and serve only to compare states. Where a molecule has no bound empty level, its LUMO is a state of its box. The dipole is the whole cell's, and is positive where its positive end is on top.", "in_order": [{"state": "the surface before the step", "is": "a minimum", "energy_eV": 0.0, "lengths_Å": {"H117–Ga3": 5.93, "C115–H117": 1.1, "Ga2–C115": 2.9, "Ga2–C114": 1.97}, "bonded_neighbours_Å": {"Ga2": "C114 1.97, N23 1.97, N22 1.98, N6 1.99", "Ga3": "N7 1.82, N23 1.89, N24 1.90", "C114": "H119 1.09, H120 1.10, C115 1.53, Ga2 1.97", "C115": "H116 1.09, H118 1.10, H117 1.10, C114 1.53", "H117": "C115 1.10"}, "bader_charges_e": {"Ga2": 1.55, "Ga3": 1.55, "C114": -0.35, "C115": 0.02, "H117": -0.04}, "gap_eV": {"r²SCAN+rVV10": 2.7, "HSE06-D3(BJ)": 3.53}, "band_edges_from_the_vacuum_eV": {"r²SCAN+rVV10": {"highest_filled": -5.71, "lowest_empty": -3.01}, "HSE06-D3(BJ)": {"highest_filled": -6.15, "lowest_empty": -2.62}}, "dipole_e_Å": 0.29}, {"state": "the path's start", "is": "a minimum", "energy_eV": 0.0, "lengths_Å": {"H117–Ga3": 2.67, "C115–H117": 1.1, "Ga2–C115": 2.9, "Ga2–C114": 1.97}}, {"state": "the saddle", "is": "a saddle", "energy_eV": 1.49, "lengths_Å": {"H117–Ga3": 1.58, "C115–H117": 2.08, "Ga2–C115": 2.98, "Ga2–C114": 2.21}, "angles_deg": {"C115–H117–Ga3": 129}, "imaginary_wavenumber_per_cm": 229, "stiff_vibrations_per_cm": [1434, 1550, 1835, 3050, 3136, 3161, 3242, 3466], "bonded_neighbours_Å": {"Ga2": "N23 1.88, N22 1.92, N6 1.94, C114 2.21", "Ga3": "H117 1.58, N7 1.88, N24 1.99, N23 1.99", "C114": "H119 1.09, H120 1.09, C115 1.37, Ga2 2.21", "C115": "H118 1.08, H116 1.08, C114 1.37", "H117": "Ga3 1.58"}, "bader_charges_e": {"Ga2": 1.62, "Ga3": 1.52, "C114": -0.25, "C115": -0.01, "H117": -0.37}, "gap_eV": {"r²SCAN+rVV10": 1.88, "HSE06-D3(BJ)": 2.68}, "dipole_e_Å": 0.61}, {"state": "the path's end", "is": "a minimum", "energy_eV": 1.33, "lengths_Å": {"H117–Ga3": 1.56, "C115–H117": 2.87, "Ga2–C115": 2.48, "Ga2–C114": 2.51}, "bonded_neighbours_Å": {"Ga2": "N23 1.88, N22 1.90, N6 1.92, C115 2.48, C114 2.51", "Ga3": "H117 1.56, N7 1.89, N24 2.00, N23 2.03", "C114": "H120 1.09, H119 1.09, C115 1.34, Ga2 2.51", "C115": "H116 1.09, H118 1.09, C114 1.34, Ga2 2.48", "H117": "Ga3 1.56"}, "bader_charges_e": {"Ga2": 1.62, "Ga3": 1.51, "C114": -0.12, "C115": -0.1, "H117": -0.41}, "gap_eV": {"r²SCAN+rVV10": 2.16, "HSE06-D3(BJ)": 3.04}, "dipole_e_Å": 0.56}, {"state": "the surface after the step", "is": "a minimum", "lengths_Å": {"H117–Ga3": 1.55}, "stiff_vibrations_per_cm": [1961, 3468], "bonded_neighbours_Å": {"Ga2": "N23 1.84, N22 1.87, N6 1.90", "Ga3": "H117 1.55, N7 1.88, N24 2.01, N23 2.04", "H117": "Ga3 1.55"}, "bader_charges_e": {"Ga2": 1.6, "Ga3": 1.5, "H117": -0.39}, "gap_eV": {"r²SCAN+rVV10": 2.12, "HSE06-D3(BJ)": 2.95}, "band_edges_from_the_vacuum_eV": {"r²SCAN+rVV10": {"highest_filled": -5.37, "lowest_empty": -3.25}, "HSE06-D3(BJ)": {"highest_filled": -5.81, "lowest_empty": -2.85}}, "dipole_e_Å": 0.18}, {"state": "the leaving gas", "is": "a molecule of C₂H₄", "stiff_vibrations_per_cm": [1384, 1472, 1685, 3119, 3140, 3195, 3224], "bonded_neighbours_Å": {"C114": "H119 1.08, H120 1.08, C115 1.32", "C115": "H116 1.08, H118 1.08, C114 1.32"}, "bader_charges_e": {"C114": -0.03, "C115": -0.03}, "homo_lumo_gap_eV": {"r²SCAN+rVV10": 6.24, "HSE06-D3(BJ)": 7.1}}]}, "structures": {"about": "Positions in Å of the reacting groups and the atoms that hold them, with the vacuum along +z. The slab is periodic in its plane, so two bonded atoms may be printed a cell apart. The minima and saddles are r²SCAN+rVV10's.", "the path's start": "Ga2 4.77 2.52 14.04; Ga3 7.92 2.71 13.65; N6 4.77 4.50 13.86; N7 7.93 4.51 13.90; N22 3.20 1.93 13.00; N23 6.33 1.93 12.99; N24 9.53 1.91 13.01; C114 4.91 2.02 15.94; C115 6.37 1.80 16.35; H116 6.80 0.94 15.83; H117 6.99 2.68 16.15; H118 6.47 1.60 17.42; H119 4.46 2.81 16.55; H120 4.33 1.11 16.11", "the saddle": "Ga2 4.80 2.55 13.83; Ga3 7.93 2.65 13.98; N6 4.77 4.48 13.87; N7 7.93 4.52 13.89; N22 3.19 1.92 13.00; N23 6.36 1.93 12.97; N24 9.50 1.92 13.02; C114 4.69 1.88 15.94; C115 5.93 1.56 16.41; H116 6.37 0.59 16.19; H117 7.71 2.04 15.43; H118 6.46 2.19 17.10; H119 4.17 2.74 16.36; H120 4.09 1.05 15.56", "the path's end": "Ga2 4.78 2.56 13.78; Ga3 7.97 2.64 14.06; N6 4.76 4.48 13.87; N7 7.93 4.52 13.90; N22 3.17 1.92 12.98; N23 6.37 1.93 13.02; N24 9.51 1.92 13.00; C114 3.88 1.90 16.03; C115 5.22 1.86 16.12; H116 5.76 0.94 15.92; H117 8.02 2.01 15.48; H118 5.80 2.72 16.43; H119 3.31 2.80 16.26; H120 3.32 1.01 15.76"}, "notes_on_the_results": {"doubts": ["This path's product lies 0.7 eV above the lowest that was found in r²SCAN+rVV10, so the rise to it is this path's alone, and the step's may be far lower."]}, "run_times": ["relaxations with the learned potential PET-MAD and D3(BJ) (120 atoms): 71 s on 8 vCPUs (AMD EPYC).", "search for the step's paths with the learned potential PET-MAD and D3(BJ) (120 atoms): 960 s on 16 vCPUs (AMD EPYC).", "r²SCAN+rVV10 relaxation in our DFT code, with the learned potential PET-MAD choosing the steps, 5 runs (114 to 120 atoms): 76 to 507 s each on 16 vCPUs (AMD EPYC, Intel Xeon).", "r²SCAN+rVV10 single point in our DFT code, with a search for lower electronic states, 8 runs (114 to 120 atoms): 80 to 432 s each on 16 vCPUs (AMD EPYC, Intel Xeon).", "r²SCAN+rVV10 search for saddles and their ends in our DFT code, with the learned potential PET-MAD choosing the steps (120 atoms): 1,902 s on 16 vCPUs (AMD EPYC).", "search for the lowest product with the learned potential PET-MAD and D3(BJ) (120 atoms): 156 s on 16 vCPUs (Intel Xeon).", "r²SCAN+rVV10 relaxation of a molecule in our DFT code, with the learned potential PET-MAD choosing the steps (6 atoms): 19 s on 8 vCPUs (AMD EPYC).", "r²SCAN+rVV10 single point of a molecule in our DFT code, with a search for lower electronic states (6 atoms): 22 s on 8 vCPUs (AMD EPYC).", "rev-vdW-DF2 single point in our DFT code, with a search for lower electronic states, 2 runs (114 to 120 atoms): 60 to 103 s each on 16 vCPUs (AMD EPYC).", "RPBE single point in our DFT code, with a search for lower electronic states, 2 runs (114 to 120 atoms): 100 to 238 s each on 16 vCPUs (Intel Xeon).", "HSE06-D3(BJ) single point in our DFT code, with a search for lower electronic states (114 atoms): 24 s on one H100.", "ωB97M-V single point in our DFT code, with a search for lower electronic states (114 atoms): 68 s on one H100.", "rev-vdW-DF2 single point of a molecule in our DFT code, with a search for lower electronic states (6 atoms): 57 s on 8 vCPUs (Intel Xeon).", "RPBE single point of a molecule in our DFT code, with a search for lower electronic states (6 atoms): 6 s on 8 vCPUs (AMD EPYC).", "HSE06-D3(BJ) single point of a molecule in our DFT code, with a search for lower electronic states (6 atoms): 12 s on 8 vCPUs (AMD EPYC).", "ωB97M-V single point of a molecule in our DFT code, with a search for lower electronic states (6 atoms): 34 s on 8 vCPUs (AMD EPYC).", "HSE06-D3(BJ) single point in our DFT code, with a search for lower electronic states (120 atoms): 1,010 s on 16 vCPUs (Intel Xeon).", "ωB97M-V single point in our DFT code, with a search for lower electronic states (120 atoms): 4,113 s on 16 vCPUs (Intel Xeon).", "rev-vdW-DF2 single points on 3 structures in our DFT code, with a search for lower electronic states (120 atoms): 865 s on 16 vCPUs (Intel Xeon).", "RPBE single points on 3 structures in our DFT code, with a search for lower electronic states (120 atoms): 378 s on 16 vCPUs (Intel Xeon).", "HSE06-D3(BJ) single points on 3 structures in our DFT code, with a search for lower electronic states (120 atoms): 80 s on one H100.", "ωB97M-V single points on 3 structures in our DFT code, with a search for lower electronic states (120 atoms): 180 s on one H100.", "r²SCAN+rVV10 force constants by finite differences in our DFT code, 4 runs (114 to 120 atoms): 1,353 to 4,696 s each on 16 vCPUs (Intel Xeon).", "r²SCAN+rVV10 force constants by finite differences in our DFT code (6 atoms): 69 s on 8 vCPUs (AMD EPYC)."]}